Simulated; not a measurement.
{"formula": "NaPO3NH3", "space_group": "P6_3", "property": "Seebeck coefficient against doping and temperature", "of": {"carriers": "holes"}, "method": {"name": "Boltzmann equation at a constant relaxation time, on HSE06's bands with spin–orbit coupling, as our own script fitted them to its levels and r²SCAN's", "program": "The DFT code and BoltzTraP2 26.3.1", "known_error": "In our only tests with gaps over 1 eV in r²SCAN, on three oxides and TiCoSb, whose gaps reach 2.2 eV, it fell short of all 14 measured coefficients, typically by a third."}, "notes": ["BoltzTraP2 interpolated the bands from 51 k-points that symmetry leaves distinct, and misses further points near the edges by about 1 meV.", "Each mass is that of one parabolic band with as many holes and the same conductivity or Seebeck coefficient.", "The values without an axis are for grains of all orientations side by side.", "While one sign of carrier conducts, the coefficient depends on how the relaxation time changes with energy, and not on its length. The second set of values has scattering in proportion to the density of states, which in doped crystals missed measurements by more, nearly always falling short, and sometimes had the wrong sign.", "Doping only moves the Fermi level in the static crystal's bands, which is crude at 10²¹ per cm³. Phonon drag and polarons are left out, and whether the crystal can be so doped or so heated isn't calculated.", "The remaining notes are on the crystal's structure and ground state.", "The gap in r²SCAN is typically 20 to 30% too narrow, by our tests."], "caution": "Some of these results are doubtful; see the notes after them.", "structure": {"cell": {"a": 5.743, "c": 5.995}, "sites": [["Na", "2a", 0, 0, 0], ["P", "2b", "1/3", "2/3", 0.1901], ["O", "6c", 0.1495, 0.3739, 0.2485], ["N", "2b", "1/3", "2/3", 0.8923], ["H", "6c", 0.1549, 0.6473, 0.8314]], "relaxed_in": "r²SCAN", "starting_structure": "a calculated one from the Materials Project"}, "values": {"net_doping_per_cm3": [1e+18, 1e+19, 1e+20, 1e+21], "seebeck_coefficient_microvolt_per_K": {"300 K": [786, 588, 390, 193], "600 K": [834, 635, 437, 237], "900 K": [849, 651, 452, 251]}, "seebeck_coefficient_with_scattering_by_density_of_states_microvolt_per_K": {"300 K": [742, 543, 345, 149], "600 K": [805, 606, 408, 209], "900 K": [831, 633, 434, 234]}, "seebeck_coefficient_by_axis_microvolt_per_K": {"a": {"300 K": [792, 594, 395, 198], "600 K": [835, 636, 438, 238], "900 K": [849, 651, 452, 251]}, "c": {"300 K": [771, 573, 375, 180], "600 K": [830, 632, 433, 234], "900 K": [848, 650, 452, 251]}}, "conductivity_over_relaxation_time_1e18_per_ohm_m_s": {"300 K": [0.0018, 0.018, 0.18, 1.6], "600 K": [0.00097, 0.0097, 0.097, 0.9], "900 K": [0.00064, 0.0064, 0.063, 0.6]}, "conductivity_over_relaxation_time_by_axis_1e18_per_ohm_m_s": {"a": {"300 K": [0.002, 0.02, 0.2, 1.9], "600 K": [0.0011, 0.011, 0.11, 1.0], "900 K": [0.00073, 0.0073, 0.072, 0.69]}, "c": {"300 K": [0.0014, 0.014, 0.14, 1.2], "600 K": [0.0007, 0.007, 0.07, 0.65], "900 K": [0.00046, 0.0046, 0.046, 0.43]}}, "fermi_level_below_the_valence_band_top_eV": {"300 K": [-0.18, -0.12, -0.06, 0.0], "600 K": [-0.43, -0.31, -0.19, -0.06], "900 K": [-0.68, -0.5, -0.32, -0.14]}, "conductivity_mass_in_electron_masses": {"300 K": [16, 16, 16, 17], "600 K": [29, 29, 29, 31], "900 K": [44, 44, 44, 47]}, "seebeck_mass_in_electron_masses": {"300 K": [9.7, 9.7, 9.6, 9.1], "600 K": [7.0, 7.0, 6.9, 6.6], "900 K": [5.2, 5.2, 5.2, 4.9]}, "highest_power_factor_over_relaxation_time_1e10_W_per_m_K2_s": {"300 K": 6.1, "600 K": 5.1, "900 K": 3.8}, "doping_at_that_power_factor_per_cm3": {"300 K": 1e+21, "600 K": 1e+21, "900 K": 1e+21}, "seebeck_coefficient_at_that_power_factor_microvolt_per_K": {"300 K": 193, "600 K": 237, "900 K": 251}, "gap_of_these_bands_eV": 7.06}, "ground_state": {"method": "r²SCAN", "program": "dft", "energy_above_hull_meV_per_atom": 0, "magnetic_order": "none"}, "notes_on_the_results": {"notes": ["The holes are so heavy that they may hop rather than move in bands, which the calculation assumes.", "The bands are r²SCAN's, corrected by a fit to HSE06's own levels at 51 k-points. Near the edges the fit misses a point that is left out of it by about 1 meV, on average.", "The bands have a gap of 7.06 eV, against a gap of 5.90 eV in r²SCAN with spin–orbit coupling.", "Within 0.3 eV of their top, the valence bands have maxima at Γ (one valley) and at A (one valley, 0.08 eV lower). Valleys with a barrier of under 15 meV between them count as one.", "The highest power factor is sought among the dopings of 10¹⁷ to 10²¹ per cm³ that give the coefficient the carriers' own sign, and leave the Fermi level within 0.5 eV of the gap. At 300, 600 and 900 K it is still rising at one of those limits."]}, "run_times": {"this_property": ["r²SCAN+SOC single point with band energies, 3 runs (18 atoms, 4×4×4 k-mesh): from 8 s (bands at 6 k-points) to 15 s (bands at 39 k-points) on 16 vCPUs (AMD EPYC), summing to 36 s.", "Gaussian-process model of a hybrid's correction to the bands, 3 runs: 1 to 2 s each on 4 vCPUs (AMD EPYC), summing to 4 s.", "HSE06+SOC single point with band energies, 2 runs (18 atoms, 3×3×3 k-mesh, light settings): 2.8 min (bands at 20 k-points) and 2.9 min (bands at 25 k-points) on 16 vCPUs (AMD EPYC).", "BoltzTraP2, band interpolation and Boltzmann transport (18 atoms, 14 bands, 51 irreducible k-points): 7 s on 4 vCPUs (AMD EPYC).", "BoltzTraP2, band interpolation and search for valleys (18 atoms, 14 bands, 51 irreducible k-points): 3 s on 4 vCPUs (AMD EPYC).", "Together these used 1.7 vCPU-hours."]}}